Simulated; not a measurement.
{"material": "amorphous Si₇₇Zr₁₅B₈ oxynitride with 55% N", "family": "silicate glasses and oxynitrides", "design": {"base": "Si", "second": "B", "second_percent": 8, "third": "Zr", "third_percent": 15, "fourth": null, "fourth_percent": 0, "nitrogen": 55}, "nominal_atomic_percent": {"B": 3.15, "N": 33.32, "O": 27.26, "Si": 30.35, "Zr": 5.91}, "method": "One cell of this glass, which learned potentials quenched from the melt and DFT then relaxed. One cell's values scatter about the glass's. Springs kept the hot anions from pairing. So fast a quench leaves more disorder than a real glass has, and the composition may really crystallise or unmix. VASP then calculated the cells in r²SCAN+rVV10 at one k-point, without spin. A cell counts as relaxed if no force is over 0.15 eV/Å. A learned potential proposes how the ions follow a strain or a field, and directions in which it slides are pinned. That can leave one cell's modulus a fifth too high. The moduli are Voigt's averages, an upper bound. Neighbours are counted within 1.32 times the cation's usual distance to its three nearest anions, and their means are over the cations. The mean bond length averages each kind of bond's median. The formation energy is from the elements' crystals and molecules, whose runs had their own cutoff and k-meshes, with no correction. The electrons' responses are plain r²SCAN's. The spectrum is of independent electrons on a finer mesh, with the empty bands raised by HSE06's shift. Tauc's line is fitted where α is 30,000 to 200,000 per cm, and no gap is given where it ends well below the cells' lowest transitions. The index is at 633 nm, from ε∞ in a finite field, with that spectrum's dispersion.", "check_against_measurements": {"summary": "Against measurements on dense films and bulk glasses of oxides and oxynitrides, this method's mean error, and its root-mean-square error in a change, were: density 1% low and 5% (45 cases); Young's modulus 18% low and 21% (29 cases); index 1% high and 3% (34 cases); dielectric constant κ 3% low and 37% (76 cases); Tauc gap 13% low and 23% (31 cases, and 1 with no value). Over amorphous materials of all sorts, they were 1% high and 2% for 50 bond lengths, and 1% high and 13% for 53 coordination numbers. No formation energy or thermal conductivity was compared.", "properties": {"density": {"bar": "met", "least_change_taken_as_resolved": "12%"}, "Young's modulus": {"bar": "missed, with an error in a change of 21% (23% among films), against a bar of 11% and 64% for predicting no change", "least_change_taken_as_resolved": "26%"}, "refractive index": {"bar": "missed, with an error in a change of 4.1% among films, against a bar of 3.5% and 19% for predicting no change", "least_change_taken_as_resolved": "7%"}, "dielectric constant κ": {"bar": "missed, with an error in a change of 37% (45% among films), against a bar of 15% and 90% for predicting no change", "least_change_taken_as_resolved": "45%"}, "Tauc gap": {"bar": "missed, with an error in a change of 23%, against a bar of 9% and 39% for predicting no change", "least_change_taken_as_resolved": "26%"}, "mean bond length": {"bar": "missed, with an error in a change of 2.7% among films, against a bar of 2% and 22% for predicting no change", "least_change_taken_as_resolved": "4%"}, "mean coordination number": {"bar": "missed, with an error in a change of 13% (15% among films), against a bar of 10% and 69% for predicting no change", "least_change_taken_as_resolved": "17%"}}}, "caution": "Some of these results are doubtful; see the notes after them.", "atoms_in_the_cell": {"B": 3, "N": 33, "O": 27, "Si": 30, "Zr": 6}, "density_g_per_cm3": 3.307, "youngs_modulus_gpa": 160.483, "mean_coordination": 4.154, "mean_bond_length_angstrom": 1.781, "formation_energy_ev_per_atom": -1.9, "bulk_modulus_gpa": 107.575, "shear_modulus_gpa": 64.123, "failures": [], "structure_from_the_learned_potential": {"cubic_cell_side_angstrom": 10.539, "positions_angstrom": {"B": [[3.874, 0.605, 4.719], [8.589, 3.586, 6.787], [1.151, 6.162, 3.19]], "N": [[3.805, 6.695, 0.501], [2.956, 2.746, 7.528], [4.197, 0.667, 5.976], [3.54, 0.439, 3.428], [3.18, 4.11, 2.013], [0.419, 6.546, 7.216], [1.098, 3.319, 5.717], [7.66, 2.43, 2.238], [5.703, 1.65, 8.065], [3.693, 0.007, 8.538], [0.335, 8.138, 0.147], [6.19, 3.38, 10.357], [4.565, 6.03, 3.154], [3.122, 7.393, 8.224], [8.125, 7.215, 6.274], [7.315, 1.994, 4.731], [2.399, 8.255, 5.837], [4.367, 8.496, 2.698], [8.871, 0.119, 3.383], [6.589, 6.198, 1.037], [10.219, 8.756, 5.475], [0.745, 3.872, 8.71], [0.519, 5.31, 3.894], [7.341, 9.756, 5.317], [1.836, 7.111, 2.447], [6.074, 0.292, 3.014], [7.602, 3.909, 7.793], [1.137, 10.483, 7.144], [9.025, 4.522, 5.746], [8.885, 2.482, 10.17], [1.019, 10.453, 4.275], [6.044, 9.234, 7.512], [7.057, 8.136, 3.069]], "O": [[3.478, 4.806, 9.469], [1.767, 9.766, 1.728], [9.564, 10.357, 10.443], [6.411, 5.437, 5.944], [2.729, 5.423, 6.532], [6.462, 6.373, 8.736], [7.108, 0.877, 0.032], [8.125, 7.936, 10.178], [10.207, 8.543, 2.779], [0.553, 1.468, 9.277], [5.226, 4.274, 7.939], [1.667, 1.773, 2.224], [5.66, 8.463, 10.174], [0.595, 3.505, 0.82], [9.152, 6.573, 1.569], [3.666, 3.758, 4.873], [1.436, 6.08, 9.745], [4.458, 0.097, 0.834], [9.512, 5.898, 9.517], [8.287, 0.445, 8.233], [5.485, 7.83, 5.293], [9.736, 8.653, 8.119], [2.738, 2.607, 10.36], [7.765, 5.749, 3.676], [9.162, 2.309, 6.775], [9.931, 2.767, 3.812], [5.351, 3.302, 3.058]], "Si": [[1.224, 9.501, 5.759], [9.715, 7.76, 6.752], [2.112, 6.91, 6.859], [4.067, 1.354, 7.549], [7.444, 2.51, 0.582], [2.994, 6.434, 9.608], [3.533, 7.105, 2.107], [7.346, 9.81, 3.611], [8.561, 0.82, 9.751], [10.076, 9.605, 3.988], [5.451, 7.57, 3.656], [4.657, 10.158, 2.343], [7.905, 5.758, 5.309], [6.802, 8.439, 6.215], [7.697, 6.677, 2.299], [6.354, 2.039, 3.319], [9.482, 7.157, 0.066], [6.673, 7.218, 10.153], [10.416, 4.034, 4.757], [0.868, 8.387, 1.711], [6.474, 5.242, 7.559], [2.525, 3.532, 9.032], [2.616, 3.874, 6.1], [4.088, 4.32, 3.423], [2.097, 3.035, 1.315], [6.223, 3.164, 8.644], [0.324, 5.602, 8.681], [10.514, 2.87, 9.997], [8.647, 1.85, 3.577], [1.907, 0.356, 2.918]], "Zr": [[7.172, 0.827, 6.575], [5.459, 10.33, 9.635], [3.993, 9.026, 7.175], [0.604, 1.901, 7.179], [0.423, 9.727, 9.19], [4.944, 4.892, 0.792]]}}, "structure_relaxed_by_dft": {"cubic_cell_side_angstrom": 10.517, "positions_angstrom": {"B": [[3.865, 0.608, 4.691], [8.564, 3.581, 6.762], [1.149, 6.158, 3.187]], "N": [[3.794, 6.671, 0.506], [2.947, 2.729, 7.514], [4.167, 0.646, 5.955], [3.527, 0.464, 3.399], [3.156, 4.117, 2.031], [0.407, 6.512, 7.184], [1.104, 3.305, 5.702], [7.652, 2.429, 2.22], [5.699, 1.64, 8.018], [3.673, 0.004, 8.524], [0.345, 8.107, 0.143], [6.162, 3.359, 10.33], [4.558, 6.023, 3.16], [3.084, 7.39, 8.215], [8.103, 7.207, 6.274], [7.309, 2.021, 4.708], [2.387, 8.228, 5.818], [4.366, 8.489, 2.701], [8.856, 0.128, 3.388], [6.575, 6.17, 1.036], [10.191, 8.746, 5.47], [0.742, 3.856, 8.678], [0.506, 5.318, 3.9], [7.314, 9.758, 5.332], [1.835, 7.101, 2.442], [6.054, 0.304, 3.02], [7.584, 3.9, 7.771], [1.139, 10.462, 7.133], [9.011, 4.512, 5.732], [8.867, 2.47, 10.126], [1.021, 10.438, 4.267], [6.009, 9.185, 7.544], [7.044, 8.122, 3.084]], "O": [[3.48, 4.796, 9.447], [1.76, 9.745, 1.722], [9.578, 10.331, 10.431], [6.397, 5.424, 5.921], [2.733, 5.403, 6.548], [6.424, 6.358, 8.716], [7.101, 0.859, 0.019], [8.106, 7.921, 10.147], [10.177, 8.524, 2.779], [0.575, 1.464, 9.26], [5.203, 4.253, 7.905], [1.63, 1.771, 2.199], [5.637, 8.434, 10.202], [0.585, 3.525, 0.809], [9.13, 6.553, 1.559], [3.696, 3.736, 4.887], [1.429, 6.047, 9.722], [4.444, 0.111, 0.819], [9.48, 5.873, 9.492], [8.296, 0.412, 8.206], [5.46, 7.832, 5.305], [9.761, 8.625, 8.121], [2.736, 2.609, 10.349], [7.75, 5.736, 3.669], [9.127, 2.285, 6.741], [9.927, 2.766, 3.793], [5.341, 3.305, 3.023]], "Si": [[1.223, 9.48, 5.747], [9.697, 7.743, 6.746], [2.096, 6.891, 6.843], [4.057, 1.339, 7.531], [7.429, 2.498, 0.566], [2.982, 6.422, 9.591], [3.53, 7.104, 2.108], [7.328, 9.8, 3.623], [8.562, 0.796, 9.726], [10.057, 9.592, 3.985], [5.439, 7.562, 3.67], [4.646, 10.152, 2.326], [7.897, 5.752, 5.301], [6.787, 8.437, 6.235], [7.679, 6.666, 2.297], [6.343, 2.043, 3.297], [9.465, 7.139, 0.054], [6.655, 7.197, 10.134], [10.403, 4.028, 4.749], [0.858, 8.365, 1.71], [6.449, 5.228, 7.536], [2.521, 3.522, 9.014], [2.623, 3.857, 6.098], [4.082, 4.317, 3.431], [2.079, 3.044, 1.319], [6.203, 3.148, 8.619], [0.315, 5.582, 8.652], [10.492, 2.87, 9.968], [8.642, 1.858, 3.552], [1.897, 0.366, 2.903]], "Zr": [[7.202, 0.892, 6.553], [5.453, 10.281, 9.601], [3.977, 9.001, 7.149], [0.597, 1.893, 7.167], [0.481, 9.709, 9.18], [4.926, 4.869, 0.796]]}}, "notes_on_the_results": {"known_limit": "Over the 6 cells of amorphous Si₇₇Zr₁₅B₈ oxynitride with 55% N, 2 of the 18 B atoms have only two neighbours. The learned potential's fast quench often leaves such atoms, so boron's coordination here, and the properties that depend on it, needn't be a real glass's."}, "run_times": ["melt and quench on the learned potential PET-MAD-S 1.6 (with VASP's single points, to correct its pressure), 6 runs (99 atoms): 5,395 to 7,620 s each on 4 vCPUs (AMD EPYC).", "r²SCAN+rVV10 relaxation in VASP, 6 runs (99 atoms): 202 to 501 s each on 16 vCPUs (AMD EPYC).", "r²SCAN response to a field in VASP, 4 runs (99 atoms): 1,159 to 1,798 s each on 16 vCPUs (AMD EPYC).", "r²SCAN+rVV10 force constants in VASP, 4 runs (99 atoms): 342 to 737 s each on 16 vCPUs (AMD EPYC, Intel Xeon).", "r²SCAN+rVV10 elastic constants in VASP, 5 runs (99 atoms): 531 to 1,674 s each on 16 vCPUs (AMD EPYC).", "HSE06 levels in VASP, 4 runs (99 atoms): 86 to 184 s each on 16 vCPUs (AMD EPYC).", "r²SCAN optical spectrum in VASP, 4 runs (99 atoms): 532 to 585 s each on 16 vCPUs (AMD EPYC).", "r²SCAN+rVV10 elastic constants in VASP, with no result: 894 s on 16 vCPUs (AMD EPYC)."]}